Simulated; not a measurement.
{"formula": "Sc3Pt2AuIn3", "space_group": "P-62m", "property": "electric field gradients and quadrupole couplings", "method": {"name": "r²SCAN", "program": "dft", "known_error": "These runs use's own PAW data, which differ from the ground state's."}, "notes": ["The gradients are for atoms at rest. Vzz is the tensor's principal value of largest size. A coupling is the size of eQVzz/h, for the isotope's tabulated quadrupole moment Q (Stone, IAEA, INDC(NDS)-0833, 2021).", "Spin–orbit coupling is left out, which can move the gradients at and beside Pt, Au and In. In our tests it moved some heavy elements' by next to nothing, and Bi's in Bi₂Se₃ by over half.", "We haven't compared a gradient at Pt with measurement, so the known error doesn't cover it."], "caution": "Some of these results are doubtful; see the notes after them.", "values": {"sites": {"Sc": {"Vzz_1e21_V_per_m2": 2.37, "asymmetry": 0.07, "isotope": "45Sc", "quadrupole_coupling_size_MHz": 12.6, "highest_NQR_line_MHz": 2.7}, "Pt": {"Vzz_1e21_V_per_m2": 38.1, "asymmetry": 0.0}, "Au": {"Vzz_1e21_V_per_m2": 23.0, "asymmetry": 0.0, "Vzz_axis": "along c", "isotope": "197Au", "quadrupole_coupling_size_MHz": 304, "highest_NQR_line_MHz": 152}, "In": {"Vzz_1e21_V_per_m2": 11.7, "asymmetry": 0.79, "isotope": "115In", "quadrupole_coupling_size_MHz": 219, "highest_NQR_line_MHz": 34.6}}}, "structure": {"cell": {"a": 7.681, "c": 3.451}, "sites": [["Sc", "3f", 0.3973, 0, 0], ["Pt", "2d", "1/3", "2/3", 0.5], ["Au", "1a", 0, 0, 0], ["In", "3g", 0.7183, 0, 0.5]], "relaxed_in": "r²SCAN", "starting_structure": "a calculated one from the Open Quantum Materials Database"}, "ground_state": {"method": "r²SCAN", "program": "dft", "energy_above_hull_meV_per_atom": 2, "magnetic_order": "none"}, "notes_on_the_results": {"notes": ["At Au, a coarser mesh of k-points changes the gradient by 7%.", "By Löwdin's projections in the DFT code, Au's d orbitals hold 9.58 electrons, and dxy + dx²−y² − (dxz + dyz)/2 − dz² is −0.01, with z along the axis of Vzz. These counts move charge from anions to cations, so they compare only between sites with like neighbours, and to about 0.03 electron. A positive imbalance makes Vzz more positive, but uneven p orbitals, which aren't counted, often outweigh it.", "The gradient at Pt is what is left of large parts that cancel.", "The gradient at Au is less sure than the known error says. Those of linear gold(I) were 11 to 38% too small, and those of square-planar gold(III) up to 1.9 mm/s off, most of all where the measured one is near zero.", "At Sc, Pt and In, a coarser mesh of k-points may change the gradient by up to a quarter, or by 0.04 × 10²¹ V/m² where it is small."]}, "run_times": {"this_property": ["r²SCAN single point with electric field gradients (9 atoms, 2,904 k-points): 4.4 min on 4 vCPUs (Intel Xeon).", "r²SCAN single point with electric field gradients on a coarser k-mesh as a check (9 atoms, 1,458 k-points): 57 s on 4 vCPUs (Intel Xeon).", "r²SCAN single point (9 atoms, 686 k-points): 43 s on 4 vCPUs (AMD EPYC).", "Together these used 24 vCPU-minutes."]}}